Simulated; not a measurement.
{"formula": "UV2Al20", "space_group": "Fd-3m", "property": "relaxed structure and formation energy", "method": {"name": "r²SCAN", "program": "dft", "known_error": "On compounds of Pa to Cm in our tests, with or without rVV10, it missed over 50 measured formation enthalpies by 0.07 to 0.08 eV per atom and 147 volumes by 2.2% on average."}, "notes": ["A learned potential took the relaxation's first steps, and DFT finished it. No distortion of lower symmetry was looked for, except any that an order of spins or orbitals brings, so the crystal may be unstable against one.", "The values with spin–orbit coupling rest on a further run, with no atom moved and the spins started along c. All the others leave it out. With Pa to Cm we haven't tested the coupling's effect on the formation energy, which can differ much between functionals.", "The hull is built from a list of measured and predicted phases of these elements, in the same method. Most of those were relaxed by a learned potential and then loosely by DFT, which in a few left the potential's cell as it was.", "In our tests the cohesive energies of 22 transition metals missed by 0.4 eV per atom on average, and a compound carries its elements' errors in proportion.", "In our tests the cohesive energies of Th to Cm missed by up to 1 eV per atom.", "The states at the Fermi level are averaged over about 0.1 eV.", "A label such as Al1 counts that element's sites, in the structure's order.", "Our list of phases has no other structure of this formula, so none was compared.", "A partly filled 5f shell has several states in r²SCAN, and a calculation can end in one that is up to 0.1 eV per atom above the lowest, with another gap and another ranking of the magnetic orders. In our tests, r²SCAN's volumes for metals with moments on uranium ran from 4% too small to 7% too large.", "The moments on uranium are the spins alone, without the orbital moment, which opposes the spin and is usually as large or larger. The real moments on uranium, and their order, may be quite different, and in many such metals they vanish.", "Uranium has no stable isotope, so this crystal is radioactive.", "DFT can miss strong correlation in the 5f bands of uranium, so the real states at the Fermi level may be quite different.", "r²SCAN can give a metal moments that are too large, or that the real one lacks, and can choose the wrong order."], "structure": {"origin_choice": 2, "cell": {"a": 14.365}, "sites": [["U", "8a", 0.125, 0.125, 0.125], ["V", "16d", 0.5, 0.5, 0.5], ["Al", "16c", 0, 0, 0], ["Al", "48f", 0.4877, 0.125, 0.125], ["Al", "96g", 0.0593, 0.0593, 0.3249]], "relaxed_in": "r²SCAN", "before_relaxation": {"source": "a calculated one from the Materials Project", "space_group": "Fd-3m", "origin_choice": 2, "cell": {"a": 14.353}, "sites": [["U", "8a", 0.125, 0.125, 0.125], ["V", "16d", 0.5, 0.5, 0.5], ["Al", "16c", 0, 0, 0], ["Al", "48f", 0.4877, 0.125, 0.125], ["Al", "96g", 0.0593, 0.0593, 0.3248]]}}, "values": {"formation_energy_eV_per_atom": -0.214, "energy_above_hull_meV_per_atom": 0, "cohesive_energy_eV_per_atom": 3.98, "band_gap_eV": 0.0, "states_at_fermi_level_per_eV_per_atom": 0.39, "unenhanced_sommerfeld_coefficient_mJ_per_K2_per_mol_of_atoms": 0.92, "density_g_per_cm3": 3.94, "volume_Å3_per_atom": 16.11, "magnetic_order": "antiferromagnetic", "kind_of_order_is_decided_in_this_method": true, "net_moment_μB_per_formula_unit": 0.0, "formation_energy_with_spin_orbit_eV_per_atom": -0.213, "band_gap_with_spin_orbit_eV": 0.0, "states_at_fermi_level_with_spin_orbit_per_eV_per_atom": 0.41, "dimensions_of_bonding": 3, "is_polar": false, "nearest_neighbours_Å": {"V–Al": 2.55, "Al–Al": 2.67, "U–Al": 3.11}, "neighbours": {"U": "16 Al (4 at 3.11 and 12 at 3.17 Å)", "V": "12 Al (6 at 2.55 and 6 at 2.79 Å) [icosahedron]", "Al1": "12 Al at 3.06 Å and 2 U at 3.11 Å", "Al2": "2 V at 2.55 Å and 10 Al (2 at 2.69, 4 at 2.79 and 4 at 2.83 Å)", "Al3": "10 Al at 2.67 to 3.06 Å, 1 V at 2.79 Å and 1 U at 3.17 Å"}, "lowest_mixture_of_other_formulas": [{"formula": "Al", "share_of_atoms": 0.478}, {"formula": "VAl3", "space_group": "I4/mmm", "share_of_atoms": 0.348, "formation_energy_eV_per_atom": -0.336, "structure_is_from": "the Materials Project"}, {"formula": "UAl3", "space_group": "Pm-3m", "share_of_atoms": 0.174, "formation_energy_eV_per_atom": -0.284, "structure_is_from": "the Materials Project"}], "energy_above_that_mixture_meV_per_atom": -47}, "measured": ["Measurements find no magnetic order, by magnetic susceptibility, on a single crystal (Wang et al., arXiv:1008.2235, 2010)."], "notes_on_the_results": {"notes": ["The formation energy is relative to α-U, bcc V and fcc Al.", "The relaxed crystal is itself among the listed phases, one from the Materials Project, and the Materials Project or the COD lists a sample in its space group."]}, "run_times": {"relaxation_and_ground_state": ["The learned potential PET-OMat, first guess at the structure, which DFT may not use (46 atoms): 10 s on 4 vCPUs (AMD EPYC).", "r²SCAN single point (46 atoms, 16 k-points, spin-polarised): 59 s on 4 vCPUs (AMD EPYC).", "r²SCAN single point, 11 runs: from 10 s (46 atoms, 4×4×4 k-mesh, light settings) to 4.3 min (92 atoms, 64 k-points, spin-polarised) on 16 vCPUs (AMD EPYC), summing to 18 min.", "r²SCAN single point, 2 runs (92 atoms, 64 k-points, spin-polarised): 15 min each on 32 vCPUs (AMD EPYC).", "r²SCAN relaxation, 5 runs (spin-polarised): from 96 s (46 atoms, 4×4×4 k-mesh, 4 steps) to 14 min (92 atoms, 36 k-points, 4 steps) on 16 vCPUs, summing to 37 min.", "r²SCAN relaxation (92 atoms, 32 k-points, spin-polarised, 5 steps): 45 min on 32 vCPUs (AMD EPYC).", "r²SCAN single point with band energies (46 atoms, 5×5×5 k-mesh, bands at 32 k-points, spin-polarised): 1.8 min on 16 vCPUs (AMD EPYC).", "r²SCAN single point with density of states (46 atoms, 3×3×3 k-mesh, 6×6×6 k-mesh for the density of states, spin-polarised): 67 s on 16 vCPUs (AMD EPYC).", "r²SCAN+SOC single point with density of states (46 atoms, 3×3×3 k-mesh, 6×6×6 k-mesh for the density of states): 15 min on 16 vCPUs (AMD EPYC).", "Together these used 60 vCPU-hours."]}}